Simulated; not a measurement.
{"formula": "Ca3Bi2O", "space_group": "Cmcm", "property": "orbital make-up of the electronic states", "method": {"name": "r²SCAN+rVV10, with Löwdin's projections of the states", "program": "our DFT code", "known_error": "In our tests on 61 crystals, our DFT code and VASP agreed within 0.05 eV on a centre and 1 point on a share nine times in ten, but another choice of orbitals often changes a share by 10 to 60% of itself, and typically moves a centre by 0.1 eV, or by 0.3 for an early metal's d and 0.7 for a metal's p."}, "notes": ["Our DFT code projects the states on free atoms' orbitals, made orthogonal by Löwdin's method, and our own script averages over energy, so counts and shares are approximate.", "A shell's centre is the mean energy of the middle 80% of its filled states, over all its element's atoms, and its marks are the means around their 10% and 90% points. Its count includes its share of the bonds, so a formally empty shell has one too.", "What a shell has below the lowest energy that is counted, as in the 2s bands of N, O and F, is left out, so its count can be short.", "Energies are from the Fermi level, and states are counted down to −12 eV, or −17 for Bi 6s. A shell may have gaps between its marks, so its centre is a mean and needn't be a level. Weight in a distant band can pull a mark far out, and the centre too.", "Densities of states are of both spins, and are converged to about 5%, except beside narrow peaks and in dips. Those at the Fermi level are averaged over about 0.1 eV, so beside a steep edge they take in its tail.", "The rest of the states lies in shells that aren't named, such as most elements' outer s, or in no orbital, as between the atoms. Most metals' empty p shells aren't projected on, so their neighbours' counts and shares take in part of that weight.", "The empty d shell of Ca is projected on for the shares, and not for the counts.", "The d shell of Ca is wide enough to take in part of the neighbours' states, so its weight at the Fermi level can be too high.", "These states are calculated without spin–orbit coupling, which would split Bi 6p."], "values": {"filled_shells": {"Bi 6s": {"electrons_per_atom": 1.9, "centre_eV": -10.55, "lower_mark_eV": -11.6, "upper_mark_eV": -8.6}, "Bi 6p": {"electrons_per_atom": 4.3, "centre_eV": -2.0, "lower_mark_eV": -3.7, "upper_mark_eV": -0.8}, "O 2p": {"electrons_per_atom": 5.4, "centre_eV": -3.81, "lower_mark_eV": -4.2, "upper_mark_eV": -3.1}}, "states_at_the_fermi_level_per_eV_per_atom": 0.13, "mean_states_per_eV_per_atom_in_ranges_from_the_fermi_level": {"−1.5 to 0 eV": 0.42, "−0.3 to 0 eV": 0.14, "0 to 0.3 eV": 0.13, "0 to 1.5 eV": 0.17}, "shares_at_the_fermi_level_percent": {"Bi 6p": 73, "Ca 3d": 18, "Bi 6s": 4, "the rest": 5}, "states_at_the_fermi_level_per_eV_per_atom_of_its_element": {"Ca 3d": 0.046, "Bi 6s": 0.015, "Bi 6p": 0.28, "O 2p": 0.003}}, "structure": {"cell": {"a": 3.694, "b": 24.343, "c": 7.025}, "sites": [["Ca", "4c", 0, 0.2033, 0.25], ["Ca", "8f", 0, 0.4039, 0.5041], ["Bi", "4c", 0, 0.0016, 0.25], ["Bi", "4c", 0, 0.818, 0.25], ["O", "4c", 0, 0.6498, 0.25]], "relaxed_in": "r²SCAN+rVV10", "starting_structure": "a calculated one from the Alexandria database"}, "ground_state": {"method": "r²SCAN+rVV10", "program": "our DFT code", "energy_above_hull_meV_per_atom": 38, "magnetic_order": "none"}, "notes_on_the_results": {"notes": ["Within 1.5 eV of the Fermi level the density of states, per eV and atom and averaged over about 0.1 eV, is highest (0.85) at −1.25 eV. It stays above half of that from −2.93 to −0.88 eV, which reaches beyond those 1.5 eV. Within 1.5 eV of the Fermi level it is lowest (0.13) at the Fermi level."]}, "run_times": {"this_property": ["Our DFT code, r²SCAN+rVV10 single point with density of states, 2 runs (12 atoms, 500 k-points, 3,240-point k-mesh for the density of states): 75 to 77 s each on 16 vCPUs (AMD EPYC).", "Of these, the runs added for the analysis of the shells (methods run: r²SCAN+rVV10) used 21 vCPU-minutes.", "Of these, the runs added for the analysis of the Fermi level (methods run: r²SCAN+rVV10) used 20 vCPU-minutes.", "A calculation may also rest on runs that weren't added for it."]}}